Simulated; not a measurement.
{"formula": "Ca2Bi", "space_group": "P4/nmm", "property": "plasma frequency and Fermi velocity", "method": {"name": "r²SCAN+rVV10", "program": "The DFT code and BoltzTraP2 26.3.1", "known_error": "In our tests on 28 metals, its plasma frequencies missed the measured ones by 13% in the median and were mostly too high, most of all in the magnets Fe and FeSn, at 1.7 and 2.6 times the measured."}, "notes": ["BoltzTraP2 interpolated the bands from 108 irreducible k-points. The sums over the Fermi surface are at 300 K, without spin–orbit coupling. The plasma frequency is Drude's, unscreened. All electrons are taken to have one mean free path λ, which isn't calculated. Correlations that make electrons heavier are left out.", "These are the figures of the magnetic order that is given, and can change much with that order."], "caution": "The crystal's structure or ground state is in some doubt; see the notes after the results.", "values": {"plasma_frequency_eV": 1.32, "rms_fermi_velocity_1e5_m_per_s": 4.43, "resistivity_times_mean_free_path_1e-16_ohm_m2": 131, "lowest_plasma_frequency_eV": 1.16, "highest_plasma_frequency_eV": 1.58, "resistivity_times_mean_free_path_along_best_axis_1e-16_ohm_m2": 104, "resistivity_times_mean_free_path_along_worst_axis_1e-16_ohm_m2": 150, "spin_polarisation_of_current_percent": 74}, "structure": {"origin_choice": 2, "cell": {"a": 4.751, "c": 8.591}, "sites": [["Ca", "2a", 0.75, 0.25, 0], ["Ca", "2c", 0.25, 0.25, 0.352], ["Bi", "2c", 0.25, 0.25, 0.7284]], "relaxed_in": "r²SCAN+rVV10", "starting_structure": "a calculated one from the Alexandria database"}, "ground_state": {"method": "r²SCAN+rVV10", "program": "dft", "energy_above_hull_meV_per_atom": 56, "magnetic_order": "ferromagnetic", "kind_of_order_is_decided_in_this_method": false}, "notes_on_the_results": {"notes": ["The plasma frequency is 1.16 eV in the ab plane and 1.58 along c, with a root mean square of 1.32.", "The resistivity times λ is 150 × 10⁻¹⁶ Ω m² in the ab plane and 104 along c, with a harmonic mean of 131.", "The mean plasma frequency is 1.23 eV for the majority spin and 0.47 eV for the minority spin, which add in squares. In these sums the two spins have 0.09 and 0.02 states per eV and atom, with root-mean-square velocities of 4.61 and 3.60 × 10⁵ m/s. With one relaxation time, the current's spin polarisation is 74%, in favour of the majority spin.", "The remaining notes are on the crystal's structure and ground state.", "The crystal lies 56 meV per atom above another structure of this formula, one from the Materials Project in space group I4/mmm.", "The magnetic order is undecided, since the lowest states are too close to rank with confidence. DFT often gives a metal weak moments that the real one lacks, so this one's may not be real."]}, "run_times": {"this_property": ["r²SCAN+rVV10 single point with band energies, 3 runs (6 atoms, 512 k-points, spin-polarised): from 8 s (bands at 50 k-points) to 19 s (bands at 320 k-points) on 16 vCPUs, summing to 46 s.", "BoltzTraP2, band interpolation and Boltzmann transport, 2 runs (6 atoms, 7 bands): 3 s (50 irreducible k-points) and 4 s (108 irreducible k-points) on 4 vCPUs (AMD EPYC).", "Together these used 13 vCPU-minutes."]}}